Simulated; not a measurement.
{"formula": "La3S4", "space_group": "I-43d", "property": "relaxed structure and ground state", "method": {"name": "MS2", "program": "VASP 6.6.1", "in_general": "The crystal is relaxed with density functional theory in VASP, a plane-wave PAW code, using MS2, a meta-GGA functional, with spin. DFT starts from a learned potential's guess (PET-MAD or PET-OMat) where that lies near the starting structure, and from the starting structure too where the guess goes far. A few collinear magnetic orders are tried wherever a moment survives, and the relaxation keeps the starting symmetry unless such an order lowers it. All this is at 0 K, for perfectly ordered crystals, without zero-point energy, spin–orbit coupling, a Hubbard U or long-range dispersion forces. VASP gives the energies, forces and stresses, and our own optimiser moves the atoms and the cell, with the stress corrected for the finite cutoff. In our tests, runs on one structure settled in states up to 0.17 eV per atom apart, and volumes were up to 8% too small."}, "values": {"volume_Å3_per_atom": 23.5, "density_g_per_cm3": 5.5, "formation_energy_eV_per_atom": -2.327, "band_gap_eV": 0.0, "magnetic_order": "none"}, "structure": {"cell": {"a": 8.698}, "sites": [["La", "12a", 0.375, 0, 0.25], ["S", "16c", 0.0754, 0.0754, 0.0754]], "relaxed_in": "MS2", "starting_structure": "a measured one from the Crystallography Open Database", "before_relaxation": {"space_group": "I-43d", "cell": {"a": 8.73}, "sites": [["La", "12a", 0.375, 0, 0.25], ["S", "16c", 0.075, 0.075, 0.075]]}}, "measured": ["Measured at an unlisted temperature: a = 8.730 Å (Bulletin de la Societe Chimique de France, page 30, 1969; COD 1539565). The relaxed volume is 1.1% smaller. In the measured cell, the relaxed fractional coordinates put every atom within 0.01 Å of its measured place."], "notes_on_the_results": {"notes": ["Relaxed La₃S₄: space group I-43d, 14 atoms in the primitive cell, 23.50 Å³ per atom, 5.50 g/cm³", "Neighbours: La has 8 S (4 at 2.94 and 4 at 3.09 Å). S has 6 La (3 at 2.94 and 3 at 3.09 Å).", "Formation energy: −2.327 eV per atom, from double hcp La (space group P6_3/mmc) and orthorhombic S₈ (space group Fddd).", "Magnetism: no moments. No lower state came from starting with parallel spins.", "Band gap (MS2): none, so it is a metal. The density of states at the Fermi level, averaged over about 0.1 eV, is 0.91 per eV per atom."]}, "run_times": {"this_calculation": ["VASP, MS2 single point, 4 runs (14 atoms): from 3.0 min (5×5×5 k-mesh, light settings) to 13 min (5×5×5 k-mesh, spin-polarised, light settings) on 4 vCPUs (AMD EPYC), summing to 28 min.", "The learned potential PET-OMat, finite-difference Hessian to precondition DFT's relaxation (14 atoms): 9 s on 4 vCPUs (Intel Xeon).", "VASP, MS2 relaxation (14 atoms, 4×4×4 k-mesh, 3 steps): 2.1 min on 16 vCPUs (Intel Xeon).", "VASP, MS2 single point with band energies (14 atoms, 6×6×6 k-mesh, bands at 32 k-points): 4.8 min on 16 vCPUs (AMD EPYC).", "Together these used 3.7 vCPU-hours."]}}